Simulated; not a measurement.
{"formula": "PbRuF5", "space_group": "C2/c", "property": "magnetic ground state among collinear orders", "method": {"name": "r²SCAN", "program": "dft", "known_error": "On insulators without a U in our tests, it told rightly whether a magnet has a net moment or is an antiferromagnet in 124 of 135, missed measured ordered moments by 0.4 μB on average, and gave an order to 9 of 22 that really have none. Its competing phases and elements may have used any of our builds. Put on one zero, their energies agreed within 0.13 meV per atom in nine of ten, but about one magnetic run in fifty ended in another state."}, "notes": ["The moments are spins alone, and a site's is that within a sphere whose radius is about 0.4 of its atom's shortest bond. That holds only a third to three quarters of a 4d or 5d ion's spin.", "A label such as F3 counts that element's sites, in the structure's order.", "The values with spin–orbit coupling rest on a further run, with no atom moved and the spins started along c. All the others leave it out.", "The magnetic orders were compared without spin–orbit coupling, which is strong on Ru, and can change which is lowest."], "caution": "Some of these results are doubtful; see the notes after them.", "structure": {"cell": {"a": 9.582, "b": 6.937, "c": 7.953, "beta": 115.18}, "sites": [["Pb", "4e", 0, 0.4555, 0.25], ["Ru", "4a", 0, 0, 0], ["F", "4e", 0, 0.0823, 0.25], ["F", "8f", 0.0068, 0.2839, 0.9666], ["F", "8f", 0.2258, 0.0104, 0.6177]], "relaxed_in": "r²SCAN", "starting_structure": "a calculated one from the Alexandria database"}, "values": {"magnetic_order": "antiferromagnetic", "kind_of_order_is_decided_in_this_method": true, "net_moment_μB_per_formula_unit": 0.0, "site_moments_μB": {"Ru": [0.64, -0.64], "F3": [0.04, -0.04]}, "with_spin_orbit": {"sizes_of_spin_moments_μB": {"Ru": 0.64}}, "without_it_on_the_same_k_points": {"sizes_of_spin_moments_μB": {"Ru": 0.64}}, "list_of_orders": [{"order": "the ground state's order (spins opposed in all of the Ru–Ru pairs at 3.98 Å, all at 5.88 Å and none at 5.91 Å)", "energy_meV_per_magnetic_atom": -1.1}, {"order": "spins opposed in all of the Ru–Ru pairs at 3.98 Å, none at 5.88 Å and all at 5.91 Å", "energy_meV_per_magnetic_atom": -1.1}, {"order": "spins opposed in all of the Ru–Ru pairs at 3.98 Å, half at 5.88 Å and half at 5.91 Å", "energy_meV_per_magnetic_atom": -1.1}, {"order": "spins opposed in half of the Ru–Ru pairs at 3.98 Å, half at 5.88 Å and half at 5.91 Å", "energy_meV_per_magnetic_atom": -0.6}, {"order": "parallel spins", "energy_meV_per_magnetic_atom": 0}]}, "ground_state": {"method": "r²SCAN", "program": "dft", "energy_above_hull_meV_per_atom": 64}, "notes_on_the_results": {"notes": ["By their coarse meshes of k-points, the list's energies can be several meV off.", "Spins are opposed in all of the Ru–Ru pairs at 3.98 Å. The spins form alternating (001) layers, 3.6 Å apart. The pairs that F bridges at over 140° are Ru–F–Ru at 3.98 Å (148°), all opposed.", "This is the lowest state found from ten collinear starts. The list's distances and energies, per Ru, are from rougher runs with fewer k-points, on the structure relaxed from parallel spins. With the full k-points, and relaxed only where that promised a gain, this state lies 1.1 meV per Ru below parallel spins. Relaxing this order promised next to no gain, so its structure is the one to which the parallel start relaxed. The list leaves out further states, from −0.6 up.", "Without a U, the gap in r²SCAN of a compound with moments on an open d shell can be several times too narrow."]}}